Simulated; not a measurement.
{"material": "amorphous Tm₀.₆Al₀.₄O₀.₉₁N₀.₃₉ on InGaAs₂", "family": "amorphous insulators on silicon, germanium and other cubic channels", "design": {"channel": "InGaAs2", "host": "Tm", "guest": "Al", "share": 0.4, "nitrogen": 0.3}, "what": "one periodic stack of amorphous Tm₀.₆Al₀.₄O₀.₉₁N₀.₃₉ and InGaAs₂(001), with two interfaces", "formula": "Al27Ga24In24Tm40As40N29O69", "method": "A stack is periodic, with two abrupt interfaces on InGaAs₂(001), and has no native oxide, interlayer, hydrogen or fixed charge. Both of the channel's faces end in Ga and In. The insulator has just enough extra anions to take the electrons of the faces' cut bonds. The channel is an unstrained, ordered cell of eight atoms, and not a random alloy. The insulator was melted and quenched between the faces by the learned potential PET-MAD, with every mass set to 25 u, under restraints that keep the channel whole, its back bonds free of anions, the anions apart and the film unpolarised. Then r²SCAN relaxed it for up to about eight steps at one k-point, with the channel's inner planes held, and lined up the two sides by the potentials at their atoms. The insulator's edges are medians over 6 cells of the glass alone, which PET-MAD quenched and r²SCAN relaxed. They are from PBE0 with 1/ε∞ of exact exchange, in one snapshot of PET-MAD's zero-point and 300 K vibrations. The channel's edges are HSE06's at r²SCAN's lattice, with the valence edge raised as spin–orbit coupling raises r²SCAN's. The code is our DFT code, but for the channel's lattice and spin–orbit shift and the glass's ε∞, which are VASP's.", "check_against_measurements": {"summary": "This method failed its check, against internal photoemission from one group on 12 channels and photoemission from seven groups on silicon. Between channels, a change in the insulator's conduction edge over the channel's valence edge was 0.68 eV off (root mean square), where 0.5 was allowed and predicting no change gives 0.70. A change of insulator was 0.69 eV off for electrons, against 0.64, and 0.87 for holes, against 0.92. Without silica, both were about twice as far off as predicting no change. Against internal photoemission, the conduction edges of insulators other than silica lay 0.5 eV too low on silicon, on average, and 0.5 eV too high on germanium. Barriers for holes were 0.7 eV too high on average, and Al₂O₃'s and HfO₂'s on silicon 0.9 to 2.3 eV too high. Nine of the alloy channels weren't compared, SiGe among them. The channel's gap, which the barrier for electrons subtracts, is unchecked, as are the density, the permittivity and the bonds.", "properties": {}}, "known_limit": "Where our DFT code holds a lanthanide's 4f shell in the core, it uses pslibrary's PAW files with an added f projector. That projector was set by agreement with VASP, so a repeat in VASP isn't wholly independent.", "caveats": ["The potential feels no long-range field, and it sets where the ions near the interface end up, and so the interface's dipole. Melting eight pairs again in r²SCAN moved their mean barriers by up to 0.7 eV, and the standard errors leave that out.", "A stack has a gap if r²SCAN gives it over 0.3 eV at its one k-point. The others are averaged in, and the mean is unsound if they are the majority.", "The learned potential treated Tm as Lu. DFT has Tm with its 4f shell in the core, so the edges leave out any 4f levels.", "By our own rule, a cell is partly crystallised if its cations' strongest Bragg peak is over half a perfect crystal's. Glassy ones have 0.15 to 0.4 of it, and some lie between.", "The hybrid's gaps of these glasses can miss those of real films by about 2 eV either way. Silica's is 9.9 eV against a measured 8.9 (Afanas'ev and Stesmans, 2000)."], "this_stack": {"electron_barrier_ev": 2.135, "hole_barrier_ev": 1.524, "r2scan_gap_at_one_k_point_ev": 1.421}, "mean_of_all_stacks": {"electron_barrier_ev": 2.211, "hole_barrier_ev": 1.447, "percent_with_a_gap": 80.0}, "partly_crystallised": false, "strongest_bragg_peak_of_the_cations": 0.21, "mean_atom_of_the_channel_faces": {"bonds_to_insulator_anions": 2.0, "bonds_to_insulator_cations": 0.375, "bonds_along_the_face": 0.0, "share_with_under_four_bonds": 0.125}, "largest_force_left_ev_angstrom": 0.108, "quench_ps": 14.1, "structure_from_learned_potential": {"lattice_angstrom": [[11.782, 0.0, 0.0], [0.0, 11.782, 0.0], [0.0, 0.0, 32.18]], "sites_fractional": [["Ga", 0.0029, 0.9992, 0.4641], ["In", 0.2068, 0.2132, 0.4625], ["Ga", 0.0331, 0.5338, 0.4577], ["In", 0.2435, 0.7519, 0.4464], ["Ga", 0.5257, 0.0499, 0.4645], ["In", 0.7509, 0.2565, 0.4587], ["Ga", 0.4903, 0.4835, 0.4477], ["In", 0.7839, 0.7881, 0.4629], ["As", 0.1125, 0.3734, 0.4164], ["As", 0.3794, 0.1306, 0.4159], ["As", 0.1137, 0.8904, 0.4092], ["As", 0.3936, 0.6289, 0.4076], ["As", 0.6254, 0.3766, 0.408], ["As", 0.8852, 0.1245, 0.4139], ["As", 0.624, 0.8925, 0.4179], ["As", 0.8882, 0.6369, 0.4146], ["Ga", 0.9973, 0.2486, 0.3675], ["In", 0.2572, 0.0068, 0.3651], ["Ga", 0.0016, 0.7546, 0.3659], ["In", 0.2488, 0.4964, 0.3666], ["Ga", 0.4981, 0.2492, 0.3662], ["In", 0.7536, 0.004, 0.3662], ["Ga", 0.5123, 0.7609, 0.3667], ["In", 0.7587, 0.5107, 0.3654], ["As", 0.1151, 0.125, 0.3203], ["As", 0.385, 0.375, 0.3203], ["As", 0.1151, 0.625, 0.3203], ["As", 0.385, 0.875, 0.3203], ["As", 0.6151, 0.125, 0.3203], ["As", 0.885, 0.375, 0.3203], ["As", 0.6151, 0.625, 0.3203], ["As", 0.885, 0.875, 0.3203], ["Ga", 0.0, 0.0, 0.2746], ["In", 0.25, 0.25, 0.2746], ["Ga", 0.0, 0.5, 0.2746], ["In", 0.25, 0.75, 0.2746], ["Ga", 0.5, 0.0, 0.2746], ["In", 0.75, 0.25, 0.2746], ["Ga", 0.5, 0.5, 0.2746], ["In", 0.75, 0.75, 0.2746], ["As", 0.1151, 0.375, 0.2288], ["As", 0.385, 0.125, 0.2288], ["As", 0.1151, 0.875, 0.2288], ["As", 0.385, 0.625, 0.2288], ["As", 0.6151, 0.375, 0.2288], ["As", 0.885, 0.125, 0.2288], ["As", 0.6151, 0.875, 0.2288], ["As", 0.885, 0.625, 0.2288], ["Ga", 0.0, 0.25, 0.1831], ["In", 0.25, 0.0, 0.1831], ["Ga", 0.0, 0.75, 0.1831], ["In", 0.25, 0.5, 0.1831], ["Ga", 0.5, 0.25, 0.1831], ["In", 0.75, 0.0, 0.1831], ["Ga", 0.5, 0.75, 0.1831], ["In", 0.75, 0.5, 0.1831], ["As", 0.1151, 0.125, 0.1373], ["As", 0.385, 0.375, 0.1373], ["As", 0.1151, 0.625, 0.1373], ["As", 0.385, 0.875, 0.1373], ["As", 0.6151, 0.125, 0.1373], ["As", 0.885, 0.375, 0.1373], ["As", 0.6151, 0.625, 0.1373], ["As", 0.885, 0.875, 0.1373], ["Ga", 0.9913, 0.0065, 0.0916], ["In", 0.2374, 0.2657, 0.0941], ["Ga", 0.9934, 0.5079, 0.0922], ["In", 0.2523, 0.7498, 0.0918], ["Ga", 0.507, 0.994, 0.0931], ["In", 0.7446, 0.2532, 0.0893], ["Ga", 0.495, 0.5066, 0.0901], ["In", 0.7423, 0.7604, 0.0909], ["As", 0.1065, 0.3876, 0.0449], ["As", 0.3965, 0.1462, 0.0566], ["As", 0.1174, 0.882, 0.0481], ["As", 0.3712, 0.628, 0.0389], ["As", 0.617, 0.3968, 0.0437], ["As", 0.8653, 0.1082, 0.0416], ["As", 0.6006, 0.8682, 0.0435], ["As", 0.8797, 0.6399, 0.0432], ["Ga", 0.9448, 0.2816, 0.0153], ["In", 0.245, 0.0427, 0.018], ["Ga", 0.9982, 0.7607, 0.9982], ["In", 0.192, 0.556, 0.9958], ["Ga", 0.5043, 0.2575, 0.005], ["In", 0.6829, 0.0157, 0.9906], ["Ga", 0.44, 0.7766, 0.9886], ["In", 0.7677, 0.5011, 0.994], ["O", 0.6748, 0.991, 0.5655], ["Al", 0.9468, 0.0411, 0.6342], ["O", 0.2979, 0.2864, 0.7935], ["N", 0.2167, 0.5996, 0.8624], ["Al", 0.6566, 0.0411, 0.8781], ["O", 0.2009, 0.4487, 0.5805], ["Al", 0.9613, 0.1805, 0.5302], ["N", 0.6908, 0.9475, 0.9238], ["N", 0.1897, 0.6843, 0.5657], ["Tm", 0.0676, 0.7048, 0.8794], ["O", 0.3955, 0.5467, 0.5862], ["O", 0.0641, 0.3377, 0.6417], ["Tm", 0.6531, 0.2774, 0.8408], ["Tm", 0.0395, 0.6997, 0.5283], ["Tm", 0.8767, 0.9128, 0.9108], ["Tm", 0.373, 0.0183, 0.6348], ["N", 0.4321, 0.2883, 0.9522], ["O", 0.3274, 0.2246, 0.5173], ["Al", 0.5471, 0.4073, 0.7769], ["Tm", 0.2963, 0.5984, 0.5206], ["N", 0.6704, 0.5, 0.7612], ["Tm", 0.1806, 0.8354, 0.6062], ["Al", 0.9535, 0.3504, 0.8059], ["Al", 0.0709, 0.653, 0.6865], ["Al", 0.4331, 0.4359, 0.681], ["Al", 0.933, 0.7442, 0.7846], ["Tm", 0.9883, 0.1769, 0.7428], ["Al", 0.9365, 0.143, 0.8618], ["O", 0.7783, 0.1329, 0.8603], ["O", 0.9415, 0.8637, 0.4902], ["O", 0.5248, 0.7323, 0.941], ["Tm", 0.5877, 0.5241, 0.8872], ["Tm", 0.1509, 0.2391, 0.9385], ["Tm", 0.4989, 0.707, 0.6283], ["O", 0.511, 0.6843, 0.8576], ["O", 0.1615, 0.8522, 0.8858], ["Tm", 0.5357, 0.9018, 0.7238], ["Tm", 0.8676, 0.2784, 0.6328], ["N", 0.672, 0.3528, 0.9027], ["O", 0.6112, 0.2697, 0.7711], ["Al", 0.8293, 0.6167, 0.8931], ["O", 0.0167, 0.8499, 0.5715], ["O", 0.3424, 0.7663, 0.502], ["O", 0.6787, 0.2006, 0.6957], ["O", 0.87, 0.6746, 0.5922], ["O", 0.9885, 0.2023, 0.8129], ["O", 0.4345, 0.7494, 0.7125], ["N", 0.8419, 0.2934, 0.5169], ["Tm", 0.5079, 0.1989, 0.7127], ["O", 0.0779, 0.2575, 0.5562], ["Al", 0.9598, 0.507, 0.7358], ["N", 0.1082, 0.5143, 0.7207], ["Al", 0.5739, 0.2449, 0.6183], ["O", 0.5256, 0.1134, 0.6381], ["Al", 0.7753, 0.0922, 0.7092], ["O", 0.9595, 0.534, 0.5113], ["O", 0.9522, 0.8336, 0.7412], ["O", 0.3252, 0.5345, 0.7809], ["O", 0.925, 0.1151, 0.5857], ["O", 0.0964, 0.03, 0.6464], ["O", 0.474, 0.9364, 0.9719], ["N", 0.5855, 0.1836, 0.491], ["O", 0.6019, 0.7776, 0.764], ["Tm", 0.3647, 0.6991, 0.8952], ["O", 0.4492, 0.039, 0.7585], ["N", 0.908, 0.1355, 0.6795], ["Tm", 0.6458, 0.7689, 0.8252], ["O", 0.0625, 0.7537, 0.8134], ["N", 0.9591, 0.9904, 0.8552], ["Tm", 0.1782, 0.1957, 0.6635], ["Al", 0.3045, 0.7636, 0.6893], ["O", 0.1226, 0.5746, 0.6414], ["Al", 0.777, 0.5209, 0.8029], ["Tm", 0.8252, 0.8243, 0.6935], ["O", 0.2826, 0.1848, 0.6094], ["N", 0.2578, 0.3167, 0.8856], ["O", 0.303, 0.8364, 0.8104], ["O", 0.9872, 0.8827, 0.961], ["Tm", 0.7908, 0.5727, 0.6458], ["N", 0.295, 0.9546, 0.573], ["N", 0.0065, 0.2464, 0.8975], ["N", 0.1501, 0.6259, 0.479], ["O", 0.9028, 0.5918, 0.7803], ["N", 0.0851, 0.1041, 0.4976], ["Al", 0.4701, 0.2815, 0.5144], ["O", 0.7154, 0.2103, 0.608], ["O", 0.155, 0.2419, 0.7282], ["Tm", 0.5819, 0.6346, 0.7254], ["Tm", 0.5563, 0.4884, 0.5568], ["O", 0.0889, 0.3988, 0.8221], ["Al", 0.7458, 0.6617, 0.5595], ["O", 0.3049, 0.7706, 0.9562], ["O", 0.7385, 0.6015, 0.8483], ["O", 0.4513, 0.3844, 0.733], ["O", 0.9523, 0.5293, 0.8908], ["O", 0.3089, 0.7021, 0.6392], ["O", 0.8208, 0.3886, 0.8294], ["N", 0.2856, 0.3992, 0.6689], ["Tm", 0.3473, 0.3518, 0.6015], ["Tm", 0.3501, 0.4466, 0.8378], ["O", 0.2679, 0.9016, 0.6726], ["N", 0.5282, 0.4178, 0.8327], ["O", 0.2051, 0.4282, 0.95], ["O", 0.0908, 0.6747, 0.9627], ["O", 0.4092, 0.5133, 0.9062], ["N", 0.6297, 0.9554, 0.8319], ["Tm", 0.1723, 0.8885, 0.9477], ["Tm", 0.1, 0.9066, 0.7038], ["Tm", 0.8573, 0.9343, 0.5494], ["Tm", 0.2295, 0.6824, 0.7912], ["Tm", 0.1296, 0.9356, 0.8251], ["O", 0.5016, 0.3262, 0.655], ["O", 0.7434, 0.5626, 0.9319], ["Tm", 0.4255, 0.9645, 0.826], ["O", 0.442, 0.9316, 0.8923], ["O", 0.1179, 0.0228, 0.7579], ["O", 0.504, 0.5602, 0.6718], ["Tm", 0.2499, 0.4026, 0.7443], ["Al", 0.9396, 0.7957, 0.6147], ["O", 0.1837, 0.7364, 0.7216], ["O", 0.922, 0.4198, 0.5864], ["Tm", 0.8542, 0.3685, 0.9118], ["O", 0.5137, 0.889, 0.6504], ["O", 0.7358, 0.5226, 0.5373], ["Tm", 0.7457, 0.3465, 0.7283], ["N", 0.2281, 0.0707, 0.9533], ["O", 0.6998, 0.6971, 0.681], ["Tm", 0.8067, 0.9865, 0.8077], ["N", 0.0323, 0.7856, 0.6585], ["N", 0.845, 0.9144, 0.6281], ["Al", 0.8618, 0.4392, 0.5348], ["N", 0.7301, 0.7884, 0.5272], ["Tm", 0.2771, 0.1168, 0.757], ["O", 0.8492, 0.0751, 0.5116], ["O", 0.4967, 0.9464, 0.5089], ["O", 0.5532, 0.1524, 0.8854], ["Tm", 0.1746, 0.2307, 0.8364], ["N", 0.9182, 0.3616, 0.7506], ["Al", 0.6046, 0.8768, 0.5397], ["O", 0.7809, 0.4065, 0.6666], ["Al", 0.3848, 0.8702, 0.538], ["Al", 0.0686, 0.3796, 0.5862], ["O", 0.9186, 0.6046, 0.6942], ["O", 0.3353, 0.1314, 0.6925], ["O", 0.8241, 0.1101, 0.7605], ["Al", 0.5493, 0.8746, 0.927], ["N", 0.4543, 0.4443, 0.5009], ["N", 0.7026, 0.9591, 0.7024], ["Tm", 0.1171, 0.4557, 0.884], ["Tm", 0.4181, 0.0826, 0.9368], ["Al", 0.5805, 0.2553, 0.9287], ["N", 0.8748, 0.3667, 0.9768], ["O", 0.8178, 0.8072, 0.8081], ["Tm", 0.2145, 0.1174, 0.5517], ["Al", 0.2426, 0.5901, 0.6063], ["N", 0.5945, 0.1566, 0.973], ["N", 0.5208, 0.3099, 0.5697], ["O", 0.4981, 0.8023, 0.5678], ["Tm", 0.6608, 0.9895, 0.6345], ["O", 0.6446, 0.6222, 0.5986], ["Tm", 0.7106, 0.166, 0.5428], ["Al", 0.343, 0.3919, 0.9274], ["O", 0.891, 0.748, 0.8933], ["O", 0.2617, 0.0672, 0.8267], ["Al", 0.139, 0.4491, 0.6692]]}, "structure_after_r2scan": {"lattice_angstrom": [[11.782, 0.0, 0.0], [0.0, 11.782, 0.0], [0.0, 0.0, 32.18]], "sites_fractional": [["Ga", 0.9863, 0.9893, 0.4646], ["In", 0.2027, 0.1954, 0.4618], ["Ga", 0.0304, 0.5157, 0.4562], ["In", 0.2373, 0.7372, 0.4467], ["Ga", 0.5221, 0.0315, 0.4632], ["In", 0.7453, 0.2407, 0.4584], ["Ga", 0.4866, 0.4711, 0.4474], ["In", 0.7827, 0.77, 0.4613], ["As", 0.1129, 0.3601, 0.4152], ["As", 0.3776, 0.1215, 0.415], ["As", 0.1099, 0.8815, 0.4105], ["As", 0.3937, 0.6226, 0.4078], ["As", 0.6247, 0.3679, 0.4079], ["As", 0.8828, 0.1183, 0.4123], ["As", 0.6233, 0.8812, 0.4171], ["As", 0.89, 0.6259, 0.413], ["Ga", 0.9946, 0.2444, 0.3667], ["In", 0.2509, 0.9993, 0.3657], ["Ga", 0.0005, 0.7514, 0.3659], ["In", 0.2463, 0.4923, 0.3673], ["Ga", 0.4946, 0.2446, 0.3664], ["In", 0.7491, 0.9988, 0.366], ["Ga", 0.5096, 0.7565, 0.3667], ["In", 0.7545, 0.5057, 0.3656], ["As", 0.1151, 0.125, 0.3203], ["As", 0.385, 0.375, 0.3203], ["As", 0.1151, 0.625, 0.3203], ["As", 0.385, 0.875, 0.3203], ["As", 0.6151, 0.125, 0.3203], ["As", 0.885, 0.375, 0.3203], ["As", 0.6151, 0.625, 0.3203], ["As", 0.885, 0.875, 0.3203], ["Ga", 0.0, 0.0, 0.2746], ["In", 0.25, 0.25, 0.2746], ["Ga", 0.0, 0.5, 0.2746], ["In", 0.25, 0.75, 0.2746], ["Ga", 0.5, 0.0, 0.2746], ["In", 0.75, 0.25, 0.2746], ["Ga", 0.5, 0.5, 0.2746], ["In", 0.75, 0.75, 0.2746], ["As", 0.1151, 0.375, 0.2288], ["As", 0.385, 0.125, 0.2288], ["As", 0.1151, 0.875, 0.2288], ["As", 0.385, 0.625, 0.2288], ["As", 0.6151, 0.375, 0.2288], ["As", 0.885, 0.125, 0.2288], ["As", 0.6151, 0.875, 0.2288], ["As", 0.885, 0.625, 0.2288], ["Ga", 0.0, 0.25, 0.1831], ["In", 0.25, 0.0, 0.1831], ["Ga", 0.0, 0.75, 0.1831], ["In", 0.25, 0.5, 0.1831], ["Ga", 0.5, 0.25, 0.1831], ["In", 0.75, 0.0, 0.1831], ["Ga", 0.5, 0.75, 0.1831], ["In", 0.75, 0.5, 0.1831], ["As", 0.1151, 0.125, 0.1373], ["As", 0.385, 0.375, 0.1373], ["As", 0.1151, 0.625, 0.1373], ["As", 0.385, 0.875, 0.1373], ["As", 0.6151, 0.125, 0.1373], ["As", 0.885, 0.375, 0.1373], ["As", 0.6151, 0.625, 0.1373], ["As", 0.885, 0.875, 0.1373], ["Ga", 0.9924, 0.0038, 0.0914], ["In", 0.2352, 0.268, 0.0936], ["Ga", 0.9961, 0.5055, 0.091], ["In", 0.2536, 0.7467, 0.092], ["Ga", 0.5072, 0.9928, 0.0927], ["In", 0.7458, 0.2508, 0.0891], ["Ga", 0.4993, 0.5012, 0.0908], ["In", 0.7428, 0.7595, 0.0907], ["As", 0.1135, 0.3925, 0.0422], ["As", 0.3905, 0.1406, 0.0576], ["As", 0.1142, 0.872, 0.0478], ["As", 0.3713, 0.6164, 0.0415], ["As", 0.6133, 0.3867, 0.0427], ["As", 0.8683, 0.106, 0.0406], ["As", 0.5979, 0.8633, 0.0438], ["As", 0.8755, 0.6325, 0.0431], ["Ga", 0.9482, 0.2847, 0.0178], ["In", 0.2442, 0.0313, 0.0181], ["Ga", 0.9905, 0.753, 0.9981], ["In", 0.2042, 0.5695, 0.9873], ["Ga", 0.4965, 0.245, 0.0048], ["In", 0.6847, 0.0089, 0.9914], ["Ga", 0.4319, 0.7528, 0.9883], ["In", 0.7653, 0.4903, 0.9937], ["O", 0.6725, 0.9663, 0.5625], ["Al", 0.941, 0.0154, 0.6332], ["O", 0.2916, 0.2603, 0.7935], ["N", 0.2074, 0.5826, 0.8602], ["Al", 0.6483, 0.0211, 0.8791], ["O", 0.1969, 0.4234, 0.58], ["Al", 0.957, 0.1605, 0.5297], ["N", 0.6796, 0.9319, 0.9261], ["N", 0.1835, 0.6591, 0.5643], ["Tm", 0.0591, 0.688, 0.8812], ["O", 0.3914, 0.5247, 0.5846], ["O", 0.0589, 0.3126, 0.6414], ["Tm", 0.6485, 0.2555, 0.8411], ["Tm", 0.0333, 0.6761, 0.5274], ["Tm", 0.8671, 0.8991, 0.9113], ["Tm", 0.3681, 0.994, 0.6344], ["N", 0.4251, 0.2749, 0.9519], ["O", 0.3238, 0.2029, 0.5156], ["Al", 0.544, 0.3851, 0.7767], ["Tm", 0.2948, 0.5767, 0.5193], ["N", 0.6677, 0.4761, 0.761], ["Tm", 0.1759, 0.8108, 0.6053], ["Al", 0.9488, 0.3269, 0.8052], ["Al", 0.0635, 0.6267, 0.6854], ["Al", 0.4285, 0.4094, 0.6805], ["Al", 0.9287, 0.7218, 0.7844], ["Tm", 0.9824, 0.1513, 0.7426], ["Al", 0.9329, 0.1222, 0.8627], ["O", 0.775, 0.108, 0.8621], ["O", 0.9362, 0.846, 0.4879], ["O", 0.5167, 0.7133, 0.9407], ["Tm", 0.58, 0.5081, 0.8879], ["Tm", 0.144, 0.2254, 0.9403], ["Tm", 0.4929, 0.6811, 0.6274], ["O", 0.5057, 0.666, 0.8571], ["O", 0.1696, 0.8274, 0.8864], ["Tm", 0.5276, 0.8769, 0.722], ["Tm", 0.8632, 0.2536, 0.6318], ["N", 0.6661, 0.3344, 0.9028], ["O", 0.6048, 0.2464, 0.7708], ["Al", 0.8225, 0.5997, 0.8926], ["O", 0.013, 0.8256, 0.5702], ["O", 0.3385, 0.7466, 0.5013], ["O", 0.671, 0.1745, 0.6952], ["O", 0.8659, 0.6507, 0.5897], ["O", 0.9807, 0.1784, 0.8127], ["O", 0.4288, 0.7222, 0.7102], ["N", 0.8374, 0.2711, 0.5163], ["Tm", 0.5027, 0.1753, 0.7146], ["O", 0.0716, 0.2349, 0.5569], ["Al", 0.955, 0.4836, 0.7356], ["N", 0.1027, 0.4905, 0.7198], ["Al", 0.5696, 0.2198, 0.6176], ["O", 0.5211, 0.0872, 0.6348], ["Al", 0.7683, 0.0662, 0.7079], ["O", 0.9567, 0.5087, 0.5089], ["O", 0.9481, 0.8045, 0.7396], ["O", 0.3178, 0.5104, 0.7809], ["O", 0.9185, 0.0883, 0.5839], ["O", 0.0904, 0.0043, 0.6453], ["O", 0.4499, 0.9119, 0.9724], ["N", 0.5823, 0.1659, 0.4884], ["O", 0.5955, 0.7542, 0.7626], ["Tm", 0.3535, 0.6899, 0.8904], ["O", 0.4449, 0.0153, 0.7585], ["N", 0.901, 0.1094, 0.6783], ["Tm", 0.6418, 0.7461, 0.8241], ["O", 0.0564, 0.736, 0.8135], ["N", 0.9613, 0.9701, 0.8564], ["Tm", 0.1728, 0.1695, 0.6628], ["Al", 0.2979, 0.7362, 0.6881], ["O", 0.1155, 0.5477, 0.6402], ["Al", 0.7732, 0.4981, 0.8031], ["Tm", 0.8199, 0.7971, 0.692], ["O", 0.2771, 0.1605, 0.6085], ["N", 0.251, 0.2975, 0.8867], ["O", 0.3038, 0.8068, 0.8133], ["O", 0.9811, 0.8755, 0.9608], ["Tm", 0.7869, 0.5461, 0.6436], ["N", 0.291, 0.9324, 0.572], ["N", 0.0019, 0.2281, 0.8973], ["N", 0.1472, 0.6066, 0.4772], ["O", 0.8986, 0.5696, 0.7801], ["N", 0.0804, 0.0897, 0.4955], ["Al", 0.4663, 0.2608, 0.5127], ["O", 0.7107, 0.1852, 0.6069], ["O", 0.1495, 0.2155, 0.7275], ["Tm", 0.5766, 0.6091, 0.7239], ["Tm", 0.5528, 0.4657, 0.5561], ["O", 0.0848, 0.3739, 0.8209], ["Al", 0.7412, 0.6379, 0.5574], ["O", 0.2923, 0.7288, 0.9576], ["O", 0.7331, 0.5807, 0.8478], ["O", 0.4474, 0.3618, 0.7328], ["O", 0.9459, 0.5144, 0.8898], ["O", 0.3021, 0.6754, 0.6379], ["O", 0.8177, 0.3665, 0.8294], ["N", 0.2806, 0.3744, 0.6685], ["Tm", 0.3439, 0.3272, 0.6012], ["Tm", 0.3465, 0.4225, 0.8376], ["O", 0.2627, 0.8742, 0.6714], ["N", 0.5255, 0.3982, 0.8323], ["O", 0.2003, 0.4241, 0.9487], ["O", 0.0771, 0.6719, 0.9589], ["O", 0.4004, 0.4968, 0.9038], ["N", 0.6262, 0.9339, 0.8328], ["Tm", 0.1677, 0.8688, 0.9484], ["Tm", 0.095, 0.8798, 0.7032], ["Tm", 0.8548, 0.9128, 0.5485], ["Tm", 0.2215, 0.6571, 0.7915], ["Tm", 0.1267, 0.9121, 0.826], ["O", 0.4952, 0.2995, 0.654], ["O", 0.7372, 0.5457, 0.9316], ["Tm", 0.422, 0.9421, 0.8259], ["O", 0.4358, 0.9112, 0.8926], ["O", 0.1121, 0.9965, 0.7583], ["O", 0.4996, 0.5326, 0.67], ["Tm", 0.2437, 0.3783, 0.7441], ["Al", 0.9354, 0.7705, 0.6132], ["O", 0.178, 0.7113, 0.7206], ["O", 0.9168, 0.3985, 0.5858], ["Tm", 0.8486, 0.3514, 0.9116], ["O", 0.5074, 0.864, 0.649], ["O", 0.7321, 0.4992, 0.5351], ["Tm", 0.7409, 0.3212, 0.7274], ["N", 0.2228, 0.0556, 0.9535], ["O", 0.6924, 0.6714, 0.6785], ["Tm", 0.8024, 0.9668, 0.8082], ["N", 0.0272, 0.7593, 0.657], ["N", 0.8404, 0.8888, 0.6261], ["Al", 0.8587, 0.4167, 0.5338], ["N", 0.7246, 0.7631, 0.5244], ["Tm", 0.2701, 0.093, 0.7572], ["O", 0.8507, 0.0527, 0.5085], ["O", 0.4933, 0.9252, 0.5067], ["O", 0.5457, 0.1334, 0.8856], ["Tm", 0.169, 0.2067, 0.8379], ["N", 0.9147, 0.3369, 0.7496], ["Al", 0.6008, 0.8528, 0.5371], ["O", 0.7728, 0.3803, 0.6647], ["Al", 0.3823, 0.8502, 0.5371], ["Al", 0.0636, 0.3576, 0.5865], ["O", 0.9111, 0.578, 0.6931], ["O", 0.3308, 0.1051, 0.6922], ["O", 0.8159, 0.0852, 0.7591], ["Al", 0.5401, 0.8563, 0.929], ["N", 0.4479, 0.4241, 0.4994], ["N", 0.6959, 0.9332, 0.7005], ["Tm", 0.1099, 0.4372, 0.8827], ["Tm", 0.4114, 0.0648, 0.937], ["Al", 0.5722, 0.2397, 0.9286], ["N", 0.8772, 0.3596, 0.9769], ["O", 0.8147, 0.7874, 0.8077], ["Tm", 0.21, 0.0957, 0.5507], ["Al", 0.2353, 0.5645, 0.6051], ["N", 0.5841, 0.1406, 0.973], ["N", 0.519, 0.2845, 0.568], ["O", 0.4954, 0.7799, 0.566], ["Tm", 0.6548, 0.9629, 0.6324], ["O", 0.6404, 0.5988, 0.5967], ["Tm", 0.7046, 0.1436, 0.5419], ["Al", 0.3352, 0.3784, 0.9273], ["O", 0.8795, 0.733, 0.8939], ["O", 0.2593, 0.0426, 0.8262], ["Al", 0.1343, 0.4242, 0.6688]]}, "definitions": "The barrier for holes is the channel's valence edge less the insulator's, and that for electrons is the insulator's conduction edge less the channel's. By our own rule, the glass's valence edge passes over one filled level for every 20 anions, which in oxides usually puts it 0.2 to 0.7 eV under the highest, and with nitrogen can put it further. Its conduction edge passes over up to as many empty levels that are spread over fewer than ten atoms.", "run_times": ["r²SCAN and HSE06 on the channel's crystal in our DFT code (8 atoms): 279 s on 16 vCPUs (AMD EPYC).", "melt, quench and vibrations of the glass with PET-MAD, 6 runs (115 atoms): 2,224 to 2,923 s each on 4 vCPUs (AMD EPYC).", "r²SCAN relaxation of the glass in our DFT code, 6 runs (115 atoms): 216 to 487 s each on 16 vCPUs (AMD EPYC, Intel Xeon).", "levels of the glass in our DFT code, once with HSE06 and twice with dielectric-dependent PBE0, 6 runs (115 atoms): 228 to 716 s each on 16 vCPUs (AMD EPYC, Intel Xeon).", "melt and quench of the insulator on the channel with PET-MAD, 10 runs (253 atoms): 546 to 1,630 s each on 16 vCPUs (AMD EPYC, Intel Xeon).", "r²SCAN relaxation of the stack in our DFT code, 10 runs (253 atoms): 312 to 1,015 s each on 16 vCPUs (Intel Xeon)."]}